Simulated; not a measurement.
{"formula": "Na2MgF4", "space_group": "Pbam", "property": "effective masses", "method": {"name": "r²SCAN without spin–orbit coupling or phonons, as the bare bands' conductivity masses, averaged over each edge's carriers at 300 K", "program": "The DFT code and BoltzTraP2 26.3.1", "known_error": "We have no test on bands as narrow as its holes', whose masses depend strongly on the functional, and whose real carriers often hop as small polarons, while in our tests the electrons' masses of 12 semiconductors were 8% off HSE06's."}, "notes": ["A carrier's mass is the harmonic mean over directions.", "The distance to the next band is the least at one k-point, among the states within 0.1 eV of the edge.", "The remaining notes are on the crystal's structure and ground state.", "The gap of a halide in r²SCAN is typically 25 to 35% too narrow, by our tests."], "caution": "The crystal's structure or ground state is in some doubt; see the notes after the results.", "structure": {"cell": {"a": 5.512, "b": 9.563, "c": 3.104}, "sites": [["Na", "4g", 0.0662, 0.3191, 0], ["Mg", "2b", 0, 0, 0.5], ["F", "4g", 0.225, 0.0452, 0], ["F", "4h", 0.1337, 0.8112, 0.5]], "relaxed_in": "r²SCAN", "starting_structure": "a calculated one from the Alexandria database"}, "values": {"electron_mass_mₑ": 0.58, "electron_masses_by_direction_mₑ": {"along c": 0.58, "along a": 0.58, "along b": 0.6}, "electron_density_of_states_mass_mₑ": 0.58, "effective_density_of_conduction_states_at_300_K_per_cm3": 1.1e+19, "conduction_bottom_at": "Γ", "distance_to_the_next_conduction_band_eV": 1.36, "hole_mass_mₑ": 7.3, "hole_masses_by_direction_mₑ": {"along b": 5.8, "along c": 8.0, "along a": 8.9}, "hole_density_of_states_mass_mₑ": 8.3, "effective_density_of_valence_states_at_300_K_per_cm3": 6e+20, "valence_top_at": "Γ", "distance_to_the_next_valence_band_eV": 0.0}, "ground_state": {"method": "r²SCAN", "program": "dft", "energy_above_hull_meV_per_atom": 12, "magnetic_order": "none"}, "notes_on_the_results": {"notes": ["The remaining notes are on the crystal's structure and ground state.", "Learned potentials relaxed some other structures of this formula and put them higher, and DFT didn't calculate them, so one may still be lower."]}, "run_times": {"this_property": ["r²SCAN single point with band energies (14 atoms, 60 k-points, bands at 70 k-points): 12 s on 4 vCPUs (Intel Xeon).", "r²SCAN single point with band energies, 4 runs (14 atoms, 60 k-points): from 5 s (bands at 251 k-points) to 17 s (bands at 320 k-points) on 16 vCPUs, summing to 41 s.", "BoltzTraP2, band interpolation and Boltzmann transport (14 atoms, 11 bands, 454 irreducible k-points): 10 s on 4 vCPUs (AMD EPYC).", "Together these used 12 vCPU-minutes."]}}